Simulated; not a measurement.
{"formula": "ZrIrSn", "space_group": "P-62m", "property": "electric field gradients and quadrupole couplings", "method": {"name": "r²SCAN", "program": "dft", "known_error": "These runs use's own PAW data, which differ from the ground state's."}, "notes": ["The gradients are for atoms at rest. Vzz is the tensor's principal value of largest size. A coupling is the size of eQVzz/h, for the isotope's tabulated quadrupole moment Q (Stone, IAEA, INDC(NDS)-0833, 2021). A site's number counts its element's sites in the structure's order.", "Spin–orbit coupling is left out, which can move the gradients at and beside Ir and Sn. In our tests it moved some heavy elements' by next to nothing, and Bi's in Bi₂Se₃ by over half.", "The remaining notes are on the crystal's structure and ground state.", "A real form can lie above another if it is made at high pressure or temperature. DFT can also misrank two forms, as r²SCAN puts rutile above anatase, and hcp Co above bcc."], "caution": "Some of these results are doubtful; see the notes after them.", "values": {"sites": {"Zr": {"Vzz_1e21_V_per_m2": -3.69, "asymmetry": 0.74, "isotope": "91Zr", "quadrupole_coupling_size_MHz": 15.7, "highest_NQR_line_MHz": 4.34}, "Ir1": {"Vzz_1e21_V_per_m2": 11.1, "asymmetry": 0.0, "Vzz_axis": "along c", "isotope": "191Ir", "quadrupole_coupling_size_MHz": 219, "highest_NQR_line_MHz": 109}, "Ir2": {"Vzz_1e21_V_per_m2": 31.9, "asymmetry": 0.0, "Vzz_axis": "along c", "isotope": "191Ir", "quadrupole_coupling_size_MHz": 630, "highest_NQR_line_MHz": 315}, "Sn": {"Vzz_1e21_V_per_m2": -3.59, "asymmetry": 0.02}}}, "structure": {"cell": {"a": 7.314, "c": 3.745}, "sites": [["Zr", "3f", 0.3956, 0, 0], ["Ir", "1a", 0, 0, 0], ["Ir", "2d", "1/3", "2/3", 0.5], ["Sn", "3g", 0.7336, 0, 0.5]], "relaxed_in": "r²SCAN", "starting_structure": "a measured one from the Crystallography Open Database"}, "ground_state": {"method": "r²SCAN", "program": "dft", "energy_above_hull_meV_per_atom": 18, "magnetic_order": "none"}, "notes_on_the_results": {"notes": ["By Löwdin's projections in the DFT code, Ir1's d orbitals hold 8.11 electrons, and dxy + dx²−y² − (dxz + dyz)/2 − dz² is −0.03, with z along the axis of Vzz; Ir2's d orbitals hold 8.13 electrons, and dxy + dx²−y² − (dxz + dyz)/2 − dz² is 0.00, with z along the axis of Vzz. These counts move charge from anions to cations, so they compare only between sites with like neighbours, and to about 0.03 electron. A positive imbalance makes Vzz more positive, but uneven p orbitals, which aren't counted, often outweigh it.", "The gradient at Ir1 and Ir2 is less sure than the known error says.", "At Zr and Sn, a coarser mesh of k-points may change the gradient by up to a quarter, or by 0.04 × 10²¹ V/m² where it is small.", "The remaining notes are on the crystal's structure and ground state.", "The crystal lies 18 meV per atom above another structure of this formula, one from the Materials Project in space group P-62c."]}, "run_times": {"this_property": ["r²SCAN single point with electric field gradients (9 atoms, 2,662 k-points): 3.3 min on 4 vCPUs (Intel Xeon).", "r²SCAN single point with electric field gradients on a coarser k-mesh as a check (9 atoms, 1,377 k-points): 45 s on 4 vCPUs (Intel Xeon).", "r²SCAN single point (9 atoms, 637 k-points): 29 s on 4 vCPUs (AMD EPYC).", "Together these used 18 vCPU-minutes."]}}